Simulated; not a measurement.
{"formula": "C4H4N6", "space_group": "Fdd2", "property": "electric field gradients and quadrupole couplings", "method": {"name": "r²SCAN+rVV10", "program": "dft", "known_error": "In our tests on 74 crystals, 83 quadrupole couplings of various elements lay typically 10% from the measured ones, and within 25% four times in five, though small ones can be far off."}, "notes": ["The gradients are for atoms at rest. Vzz is the tensor's principal value of largest size. A coupling is the size of eQVzz/h, for the isotope's tabulated quadrupole moment Q (Stone, IAEA, INDC(NDS)-0833, 2021). A site's number counts its element's sites in the structure's order.", "Our tests had no ²H, and no ¹⁴N in a molecule. Where water or a CH₃, NH₃ or NH₄ group turns, a measured coupling is an average, and can be far smaller.", "The remaining notes are on the crystal's structure and ground state.", "In a crystal of molecules, the gap in r²SCAN+rVV10 was typically 35 to 45% narrower than by G₀W₀ in our tests."], "caution": "Some of these results are doubtful; see the notes after them.", "values": {"sites": {"C1": {"Vzz_1e21_V_per_m2": -2.08, "asymmetry": 0.39}, "C2": {"Vzz_1e21_V_per_m2": -3.27, "asymmetry": 0.09}, "H1": {"Vzz_1e21_V_per_m2": 2.81, "asymmetry": 0.06, "isotope": "2H", "quadrupole_coupling_size_MHz": 0.194, "highest_NQR_line_MHz": 0.148}, "H2": {"Vzz_1e21_V_per_m2": 2.7, "asymmetry": 0.08, "isotope": "2H", "quadrupole_coupling_size_MHz": 0.187, "highest_NQR_line_MHz": 0.144}, "N1": {"Vzz_1e21_V_per_m2": -9.22, "asymmetry": 0.64, "Vzz_axis": "at 89° to its shortest bond (to N)", "isotope": "14N", "quadrupole_coupling_size_MHz": 4.56, "highest_NQR_line_MHz": 4.14}, "N2": {"Vzz_1e21_V_per_m2": -9.48, "asymmetry": 0.15, "Vzz_axis": "at 66° to its shortest bond (to N)", "isotope": "14N", "quadrupole_coupling_size_MHz": 4.68, "highest_NQR_line_MHz": 3.69}, "N3": {"Vzz_1e21_V_per_m2": 8.35, "asymmetry": 1.0, "isotope": "14N", "quadrupole_coupling_size_MHz": 4.13, "highest_NQR_line_MHz": 4.12}}}, "structure": {"cell": {"a": 13.365, "b": 16.91, "c": 5.045}, "sites": [["C", "16b", 0.0142, 0.1631, 0], ["C", "16b", 0.043, 0.09, 0.9106], ["H", "16b", 0.032, 0.2208, 0.922], ["H", "16b", 0.0892, 0.0698, 0.7487], ["N", "16b", 0.0024, 0.4598, 0.5824], ["N", "16b", 0.0452, 0.3468, 0.7167], ["N", "16b", 0.0563, 0.4214, 0.7689]], "relaxed_in": "r²SCAN+rVV10", "starting_structure": "a measured one from the Crystallography Open Database"}, "ground_state": {"method": "r²SCAN+rVV10", "program": "dft", "energy_above_hull_meV_per_atom": 451, "magnetic_order": "none"}, "notes_on_the_results": {"notes": ["By Löwdin's projections, N1's p orbital along the axis of Vzz holds 1.50 electrons, and the two across it 1.08 each on average; N2's p orbital along the axis of Vzz holds 1.54 electrons, and the two across it 1.10 each on average; N3's p orbital along the axis of Vzz holds 0.92 electrons, and the two across it 1.34 each on average. These counts move charge from anions to cations, so they compare only between sites with like neighbours, and to about 0.03 electron. In our tests such counts followed large changes of a gradient, but not always those of about 10%.", "Where the asymmetry is near 1, Vzz's sign and axis say little.", "The remaining notes are on the crystal's structure and ground state.", "Another structure of this formula, a measured one (COD 4301453) in space group Pnma, made of separate C₄N₅ and NH₄ groups, lies 163 meV per atom below the crystal."]}, "run_times": {"this_property": ["r²SCAN+rVV10 single point with electric field gradients (28 atoms, 160 k-points): 12 s on 16 vCPUs (AMD EPYC).", "r²SCAN+rVV10 single point (28 atoms, 160 k-points): 16 s on 16 vCPUs (AMD EPYC).", "Together these used 7.5 vCPU-minutes."]}}